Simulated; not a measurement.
{"formula": "CeSiI", "space_group": "P-3m1", "property": "orbital make-up of the electronic states", "method": {"name": "r²SCAN+rVV10, with Löwdin's projections of the states", "program": "our DFT code", "known_error": "In our tests on 61 crystals, our DFT code and VASP agreed within 0.05 eV on a centre and 1 point on a share nine times in ten, but another choice of orbitals often changes a share by 10 to 60% of itself, and typically moves a centre by 0.1 eV, or by 0.3 for an early metal's d and 0.7 for a metal's p."}, "notes": ["Our DFT code projects the states on free atoms' orbitals, made orthogonal by Löwdin's method, and our own script averages over energy, so counts and shares are approximate.", "A shell's centre is the mean energy of the middle 80% of its filled states, over all its element's atoms, and its marks are the means around their 10% and 90% points. Its count includes its share of the bonds, so a formally empty shell has one too.", "Energies are from the Fermi level, and states are counted down to −12 eV, or −17 for Ce 5d, Si 3p and I 5p. A shell may have gaps between its marks, so its centre is a mean and needn't be a level. Weight in a distant band can pull a mark far out, and the centre too.", "Densities of states are of both spins, and are converged to about 5%, except beside narrow peaks and in dips. Those at the Fermi level are averaged over about 0.1 eV, so beside a steep edge they take in its tail.", "The rest of the states lies in shells that aren't named, such as most elements' outer s, or in no orbital, as between the atoms. Most metals' empty p shells aren't projected on, so their neighbours' counts and shares take in part of that weight.", "The d shell of Ce is wide enough to take in part of the neighbours' states, so its weight in the filled states and at the Fermi level can be too high.", "These states are calculated without spin–orbit coupling, which would split Ce 4f and I 5p.", "The remaining notes are on the crystal's structure and ground state.", "r²SCAN leaves the 4f electron of trivalent Ce at the Fermi level, which can make an insulator a metal. A partly filled 4f shell has several states in r²SCAN, and a calculation can end in one that is up to 0.1 eV per atom above the lowest.", "Without a U, r²SCAN+rVV10 can turn an insulating oxide or halide with moments into a metal.", "r²SCAN+rVV10 can give a metal moments that are too large, or that the real one lacks, and can choose the wrong order."], "caution": "The crystal's structure or ground state is in some doubt; see the notes after the results.", "values": {"filled_shells": {"Ce 5d": {"electrons_per_atom": 2.2, "centre_eV": null, "lower_mark_eV": null, "upper_mark_eV": -0.5}, "Ce 4f": {"electrons_per_atom": 1.2, "centre_eV": -0.4, "lower_mark_eV": -1.9, "upper_mark_eV": -0.2}, "Si 3p": {"electrons_per_atom": 2.7, "centre_eV": null, "lower_mark_eV": null, "upper_mark_eV": -1.1}, "I 5p": {"electrons_per_atom": 5.2, "centre_eV": -3.68, "lower_mark_eV": -4.7, "upper_mark_eV": -2.7}}, "states_at_the_fermi_level_per_eV_per_atom": 0.39, "mean_states_per_eV_per_atom_in_ranges_from_the_fermi_level": {"−1.5 to 0 eV": 0.55, "−0.3 to 0 eV": 0.86, "0 to 0.3 eV": 0.45, "0 to 1.5 eV": 2.07}, "shares_at_the_fermi_level_percent": {"Ce 4f": 48, "Ce 5d": 27, "Si 3p": 14, "I 5p": 3, "the rest": 7}, "states_at_the_fermi_level_per_eV_per_atom_of_its_element": {"Ce 5d": 0.31, "Ce 4f": 0.56, "Si 3p": 0.16, "I 5p": 0.035}}, "structure": {"cell": {"a": 4.156, "c": 11.76}, "sites": [["Ce", "2c", 0, 0, 0.1706], ["Si", "2d", "1/3", "2/3", 0.006], ["I", "2d", "1/3", "2/3", 0.6456]], "relaxed_in": "r²SCAN+rVV10", "starting_structure": "a calculated one from the Materials Project"}, "ground_state": {"method": "r²SCAN+rVV10", "program": "our DFT code", "energy_above_hull_meV_per_atom": 0, "magnetic_order": "antiferromagnetic", "kind_of_order_is_decided_in_this_method": false}, "notes_on_the_results": {"notes": ["Part of Ce 5d lies far down, among the s bands, which pull its lower mark down to −8.6 eV, and can pull its centre too, which comes out at −2.86 eV, so neither is given as a value.", "Part of Si 3p lies far down, among the s bands, which pull its lower mark down to −7.8 eV, and can pull its centre too, which comes out at −3.63 eV, so neither is given as a value.", "Within 1.5 eV of the Fermi level the density of states, per eV and atom and averaged over about 0.1 eV, is highest (6.64) at the upper end of that range. Within 1.5 eV of the Fermi level it is lowest (0.38) at the lower end of that range.", "The remaining notes are on the crystal's structure and ground state.", "The magnetic order is undecided, since the states that were compared may fill their orbitals differently."]}, "run_times": {"this_property": ["Our DFT code, r²SCAN+rVV10 single point with density of states (12 atoms, 135 k-points, 864-point k-mesh for the density of states, spin-polarised): 5.1 min on 16 vCPUs (AMD EPYC)."]}}